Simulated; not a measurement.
{"formula": "FrCm2F8", "space_group": "C2/m", "property": "band gap", "method": {"name": "HSE06, without phonons or spin–orbit coupling", "program": "The DFT code, with its own PAW data", "known_error": "We have no test on such magnets, and in our tests on four magnetic dioxides of actinides HSE06 missed the measured gap by 0.3 eV on average."}, "notes": ["HSE06 with spin–orbit coupling isn't set up here for magnets.", "Spin–orbit coupling, which is left out, may change this gap.", "The remaining notes are on the crystal's structure and ground state.", "Nearly all the compounds of Cm and Fr from which the hull is built are copies of like elements' compounds, so a missing competing phase is likelier than usual.", "Without a U, r²SCAN can turn an insulating oxide or halide with moments into a metal.", "r²SCAN can choose the wrong magnetic order in a metal."], "caution": "The crystal's structure or ground state is in some doubt; see the notes after the results.", "values": {"band_gap_eV": 0.1, "gap_type": null, "least_direct_gap_eV": null, "band_gap_with_spin_orbit_eV": null}, "structure": {"cell": {"a": 7.146, "b": 11.33, "c": 4.496, "beta": 95.56}, "sites": [["Fr", "2a", 0, 0, 0], ["Cm", "4h", 0, 0.3274, 0.5], ["F", "4g", 0, 0.2829, 0], ["F", "4i", 0.4105, 0, 0.2537], ["F", "8j", 0.1882, 0.1527, 0.5531]], "relaxed_in": "r²SCAN", "starting_structure": "a guess, made by putting other elements into another crystal's structure, with its cell estimated from like compounds, by learned potentials and a fit to DFT's volumes"}, "ground_state": {"method": "r²SCAN", "program": "dft", "energy_above_hull_meV_per_atom": 0, "band_gap_eV": 0.0, "band_gap_with_spin_orbit_eV": 0.0, "magnetic_order": "ferromagnetic", "kind_of_order_is_decided_in_this_method": false}, "notes_on_the_results": {"notes": ["By itself the majority spin has a gap of 0.10 eV, and the minority spin one of 7.41.", "The band edges were sought over the whole zone, but the least direct gap wasn't.", "HSE06's state is the lowest that the DFT code found in a search among other orbitals, spin states and valences, in the ground state's cell and magnetic order.", "It lies 0.2 meV per atom below the state that HSE06 reaches without a search, which over the whole zone has no gap, or one under 0.05 eV.", "So the result hangs on a very small difference in energy.", "Its electrons have less symmetry than the structure, which wasn't relaxed in that state.", "A distortion would probably widen the gap.", "The search can miss a lower state, and doesn't try orders of the charges or orbitals that need a larger cell.", "The gap is from a k-mesh of 90 points, and is 11% wider on one of 224.", "The remaining notes are on the crystal's structure and ground state.", "The magnetic order is undecided, since the lowest states are too close to rank with confidence.", "The ground state's Fermi level lies about 0.2 eV below a gap of about 3.7 eV, with 1 hole between them for every 11 atoms."]}, "run_times": {"this_property": ["HSE06 single point (11 atoms, 90 k-points, spin-polarised): 52 s on 16 vCPUs (Intel Xeon).", "HSE06 search for a lower state of the electrons (11 atoms, 90 k-points, spin-polarised): 8.9 min on 16 vCPUs (Intel Xeon).", "HSE06 single point with a search for the band edges (11 atoms, 90 k-points, spin-polarised): 70 s on 16 vCPUs (Intel Xeon).", "HSE06 single point with a search for the band edges, on a denser k-mesh (11 atoms, 224 k-points, spin-polarised): 2.6 min on 16 vCPUs (Intel Xeon).", "HSE06 single point, repeated for the band edges of the state without a search (11 atoms, 90 k-points, spin-polarised): 1.7 min on 16 vCPUs (Intel Xeon).", "HSE06 single point for the band edges of the state without a search (11 atoms, 90 k-points, spin-polarised): 77 s on 16 vCPUs (Intel Xeon).", "Together these used 4.4 vCPU-hours."]}}